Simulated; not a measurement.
{"series": "A metal's adatom takes a ligand from the terrace and desorbs (the metal and its face: Ru on Ru(10-10); the element that it takes: Cl; its other ligands, which are O atoms: 2; the atoms of that element on the cell's terrace: 4)", "what_changes": "the atoms of that element that it already has", "about": "These values are gathered from the members' own records, and the series may have further members that aren't given here. A pair of members is compared in the methods that have both. The methods disagree on it if two put it in opposite orders, each by more than any stated margin, and it's otherwise too close to tell if one is within that margin. Signs are counted likewise. A percentage is null where the mean size is within the margin. Agreement between methods doesn't show that they're right.", "quantities": [{"quantity": "the barrier to the ligand's uptake, from the lowest earlier minimum, in eV", "methods_and_checks": ["Plane-wave PAW DFT on slabs in the DFT code, with no zero-point terms. A learned potential proposed the structures, r²SCAN+rVV10 converged them, and any other method is a single point on those. This sort of step hasn't been checked against measurements. In a related check of 14 measured bonds of H, O, Cl and I atoms to metals, r²SCAN+rVV10 overbound by a mean 12% (28% in the four with a halogen), where RPBE erred by 5%. RPBE has no dispersion term, so can put a state that dispersion binds, as it does a large adsorbed molecule, far too high. The methods' agreement is therefore also counted without it. Each member's path starts from just one arrangement. So a difference of several tenths of an eV, or as much as a barrier itself, may only reflect the side from which the ligand comes, or a missed path."], "members": [{"member": "0", "note": "Its own record lists a doubt.", "r²SCAN+rVV10": 0.32, "rev-vdW-DF2": 0.27, "RPBE": 0.07}, {"member": "1", "note": "Its own record lists a doubt. The barrier's saddle is that of the approach across the terrace, with the new bond's atoms still 3.4 Å apart. ", "r²SCAN+rVV10": 0.23, "rev-vdW-DF2": 0.23, "RPBE": 0.2}], "agreement": {"margin": 0.03, "all methods but RPBE": {"on_each_member's_sign": {"agree": 2, "disagree": 0}, "on_each_pair's_order": {"agree": 1, "disagree": 0}}, "all methods": {"on_each_member's_sign": {"agree": 2, "disagree": 0}, "on_each_pair's_order": {"agree": 0, "disagree": 1}}, "rev-vdW-DF2 against r²SCAN+rVV10": {"on_each_member's_sign": {"agree": 2, "disagree": 0}, "on_each_pair's_order": {"agree": 1, "disagree": 0}, "mean_difference": -0.025, "mean_absolute_difference_as_percent_of_the_mean_size": 9.1, "mean_absolute_difference_in_changes_between_members_as_percent_of_their_mean_size": 55.6}, "RPBE against r²SCAN+rVV10": {"on_each_member's_sign": {"agree": 2, "disagree": 0}, "on_each_pair's_order": {"agree": 0, "disagree": 1}, "mean_difference": -0.14, "mean_absolute_difference_as_percent_of_the_mean_size": 50.9, "mean_absolute_difference_in_changes_between_members_as_percent_of_their_mean_size": 244.4}}}, {"quantity": "the reaction energy of the ligand's uptake, to the lowest adsorbed product found, in eV", "methods_and_checks": ["Plane-wave PAW DFT on slabs in the DFT code, with no zero-point terms. A learned potential proposed the structures, r²SCAN+rVV10 converged them, and any other method is a single point on those. This sort of step hasn't been checked against measurements. In a related check of 14 measured bonds of H, O, Cl and I atoms to metals, r²SCAN+rVV10 overbound by a mean 12% (28% in the four with a halogen), where RPBE erred by 5%. RPBE has no dispersion term, so can put a state that dispersion binds, as it does a large adsorbed molecule, far too high. The methods' agreement is therefore also counted without it."], "members": [{"member": "0", "note": "Its own record lists a doubt.", "r²SCAN+rVV10": 0.27, "rev-vdW-DF2": 0.21, "RPBE": -0.02}, {"member": "1", "note": "Its own record lists a doubt.", "r²SCAN+rVV10": 0.11, "rev-vdW-DF2": 0.1, "RPBE": 0.12}], "agreement": {"margin": 0.03, "all methods but RPBE": {"on_each_member's_sign": {"agree": 2, "disagree": 0}, "on_each_pair's_order": {"agree": 1, "disagree": 0}}, "all methods": {"on_each_member's_sign": {"agree": 1, "disagree": 0, "too_close_to_tell": 1}, "on_each_pair's_order": {"agree": 0, "disagree": 1}}, "rev-vdW-DF2 against r²SCAN+rVV10": {"on_each_member's_sign": {"agree": 2, "disagree": 0}, "on_each_pair's_order": {"agree": 1, "disagree": 0}, "mean_difference": -0.035, "mean_absolute_difference_as_percent_of_the_mean_size": 18.4, "mean_absolute_difference_in_changes_between_members_as_percent_of_their_mean_size": 31.3}, "RPBE against r²SCAN+rVV10": {"on_each_member's_sign": {"agree": 1, "disagree": 0, "too_close_to_tell": 1}, "on_each_pair's_order": {"agree": 0, "disagree": 1}, "mean_difference": -0.14, "mean_absolute_difference_as_percent_of_the_mean_size": 78.9, "mean_absolute_difference_in_changes_between_members_as_percent_of_their_mean_size": 187.5}}}, {"quantity": "the desorption energy of the lowest adsorbed product found, in eV", "methods_and_checks": ["Plane-wave PAW DFT on slabs in the DFT code, with no zero-point terms. A learned potential proposed the structures, r²SCAN+rVV10 converged them, and any other method is a single point on those. This sort of step hasn't been checked against measurements. In a related check of 14 measured bonds of H, O, Cl and I atoms to metals, r²SCAN+rVV10 overbound by a mean 12% (28% in the four with a halogen), where RPBE erred by 5%. RPBE has no dispersion term, so can put a state that dispersion binds, as it does a large adsorbed molecule, far too high. The methods' agreement is therefore also counted without it."], "members": [{"member": "0", "note": "Its own record lists a doubt.", "r²SCAN+rVV10": 6.24, "rev-vdW-DF2": 5.75, "RPBE": 3.7}, {"member": "1", "note": "Its own record lists a doubt.", "r²SCAN+rVV10": 7.09, "rev-vdW-DF2": 6.38, "RPBE": 3.76}], "agreement": {"margin": 0.03, "all methods but RPBE": {"on_each_member's_sign": {"agree": 2, "disagree": 0}, "on_each_pair's_order": {"agree": 1, "disagree": 0}}, "all methods": {"on_each_member's_sign": {"agree": 2, "disagree": 0}, "on_each_pair's_order": {"agree": 1, "disagree": 0}}, "rev-vdW-DF2 against r²SCAN+rVV10": {"on_each_member's_sign": {"agree": 2, "disagree": 0}, "on_each_pair's_order": {"agree": 1, "disagree": 0}, "mean_difference": -0.6, "mean_absolute_difference_as_percent_of_the_mean_size": 9.0, "mean_absolute_difference_in_changes_between_members_as_percent_of_their_mean_size": 25.9}, "RPBE against r²SCAN+rVV10": {"on_each_member's_sign": {"agree": 2, "disagree": 0}, "on_each_pair's_order": {"agree": 1, "disagree": 0}, "mean_difference": -2.94, "mean_absolute_difference_as_percent_of_the_mean_size": 44.0, "mean_absolute_difference_in_changes_between_members_as_percent_of_their_mean_size": 92.9}}}, {"quantity": "the reaction energy, to the product in the gas, in eV", "methods_and_checks": ["Plane-wave PAW DFT on slabs in the DFT code, with no zero-point terms. A learned potential proposed the structures, r²SCAN+rVV10 converged them, and any other method is a single point on those. This sort of step hasn't been checked against measurements. In a related check of 14 measured bonds of H, O, Cl and I atoms to metals, r²SCAN+rVV10 overbound by a mean 12% (28% in the four with a halogen), where RPBE erred by 5%. RPBE has no dispersion term, so can put a state that dispersion binds, as it does a large adsorbed molecule, far too high. The methods' agreement is therefore also counted without it."], "members": [{"member": "0", "note": "Its own record lists a doubt.", "r²SCAN+rVV10": 6.51, "rev-vdW-DF2": 5.96, "RPBE": 3.68}, {"member": "1", "note": "Its own record lists a doubt.", "r²SCAN+rVV10": 7.2, "rev-vdW-DF2": 6.48, "RPBE": 3.88}], "agreement": {"margin": 0.03, "all methods but RPBE": {"on_each_member's_sign": {"agree": 2, "disagree": 0}, "on_each_pair's_order": {"agree": 1, "disagree": 0}}, "all methods": {"on_each_member's_sign": {"agree": 2, "disagree": 0}, "on_each_pair's_order": {"agree": 1, "disagree": 0}}, "rev-vdW-DF2 against r²SCAN+rVV10": {"on_each_member's_sign": {"agree": 2, "disagree": 0}, "on_each_pair's_order": {"agree": 1, "disagree": 0}, "mean_difference": -0.635, "mean_absolute_difference_as_percent_of_the_mean_size": 9.3, "mean_absolute_difference_in_changes_between_members_as_percent_of_their_mean_size": 24.6}, "RPBE against r²SCAN+rVV10": {"on_each_member's_sign": {"agree": 2, "disagree": 0}, "on_each_pair's_order": {"agree": 1, "disagree": 0}, "mean_difference": -3.08, "mean_absolute_difference_as_percent_of_the_mean_size": 44.9, "mean_absolute_difference_in_changes_between_members_as_percent_of_their_mean_size": 71.0}}}]}